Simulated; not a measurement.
{"formula": "BaPo", "space_group": "Fm-3m", "property": "refractive index and optical absorption", "method": {"name": "r²SCAN+rVV10 by independent particles, moved to HSE06's gap, without excitons, local fields, phonons or spin–orbit coupling", "program": "dft", "known_error": "In our tests on 54 crystals with direct gaps over 1.2 eV, it missed the refractive index measured below the gap by 3% on average, while Abbe numbers were about a quarter too high, and absorption near the edge was often only half the measured."}, "notes": ["The onsets share the error of HSE06's gap. We have no test against measurement on compounds of Po or At, and in our tests on 56 of Tl, Pb or Bi, HSE06 without spin–orbit coupling missed the measured gap by 0.5 eV on average, and was usually too wide.", "The remaining notes are on the crystal's structure and ground state.", "Nearly all the compounds of Po from which the hull is built are copies of like elements' compounds, so a missing competing phase is likelier than usual.", "Without spin–orbit coupling, the gap in r²SCAN+rVV10 of a compound of Pb, Bi or Po can be far wider than the real one, as it is in PbTe and Bi₂Te₃.", "With spin–orbit coupling a gap in r²SCAN+rVV10 is usually too narrow, so it needn't be nearer the real one than the gap without."], "caution": "Some of these results are doubtful; see the notes after them.", "values": {"refractive_index_at_long_wavelengths": 2.46, "electronic_permittivity": 6.06, "refractive_index_at_589_nm": 2.75, "abbe_number": null, "onset_of_direct_absorption_at_1_per_μm_eV": 2.54, "onset_above_band_gap_eV": 0.48, "onset_of_direct_absorption_at_10_per_μm_eV": 2.73, "direct_absorption_at_589_nm_per_μm": 0, "efficiency_of_an_ideal_solar_cell_0.5_μm_thick_by_direct_absorption_percent": 9.1}, "structure": {"cell": {"a": 7.148}, "sites": [["Ba", "4a", 0, 0, 0], ["Po", "4b", 0.5, 0.5, 0.5]], "relaxed_in": "r²SCAN+rVV10", "starting_structure": "a calculated one from the Materials Cloud three-dimensional crystals database, as copied in the data set Massive Atomic Diversity"}, "ground_state": {"method": "r²SCAN+rVV10", "program": "dft", "energy_above_hull_meV_per_atom": 0, "magnetic_order": "none"}, "notes_on_the_results": {"notes": ["Every transition is moved up by 0.37 eV, which makes the least direct gap 2.54 eV, as in HSE06. The band gap in HSE06 is 2.06 eV, and without phonons nothing is absorbed between the two.", "The transition across r²SCAN+rVV10's least direct gap, at X, is allowed: its Kane energy 2|p|²/m is 3.37 eV, as a mean over polarisations. That is summed over the 2 transitions within about 0.03 eV of the lowest.", "Up to 10 eV, the mean ε₂, smoothed, has peaks of 9.2 at 5.3 eV and 2.4 at 9.0 eV.", "The index rises by 0.5116 from 656 to 486 nm, for an Abbe number of 3.4, which doesn't count, since the crystal absorbs at or near those wavelengths.", "Sunlight (AM1.5G) offers 13.2 mA/cm² above the band gap of 2.06 eV, of which a film 500 nm thick on a mirror, with no reflection at its front, absorbs 5.7 by direct transitions. With only the radiative loss of a perfect absorber with that gap, a film's efficiency would be 9.1%. With so indirect a gap a real film also absorbs with a phonon's help, as silicon does, and could be far more efficient.", "Spin–orbit coupling, which is left out, narrows the least direct gap by 0.74 eV, and may move the onsets by as much. The absorption at 589 nm could then be much stronger. A solar cell's efficiency could be far from this one."]}, "run_times": {"this_property": ["HSE06 single point with band energies (2 atoms, 5×5×5 k-mesh, bands at 1 k-point): 13 s on 16 vCPUs (Intel Xeon).", "r²SCAN+rVV10 single point with independent-particle optics, 2 runs (2 atoms, 6×6×6 k-mesh): 6 s (1 k-point for the optics, 11 empty bands) and 13 s (21 empty bands) on 4 vCPUs (AMD EPYC).", "Together these used 4.7 vCPU-minutes."]}}